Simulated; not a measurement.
{"formula": "CsCl", "space_group": "Pm-3m", "property": "the band gap in LAK, TASK, mTASK or HLE17, semilocal stand-ins for a hybrid", "method": {"name": "a meta-GGA made for gaps, starting from the crystal as relaxed in r²SCAN+rVV10", "program": "VASP 6.6.1", "settings": {"functional": "mTASK"}, "run_in": "mTASK", "in_general": "Each meta-GGA is self-consistent on the ground state's structure and magnetic order, without spin–orbit coupling. In our tests against measured gaps, mean errors for s–p semiconductors and wide-gap insulators were: TASK +0.1 and −0.5 eV, mTASK +0.4 and +0.5, LAK −0.2 and −2.4, HLE17 −0.3 and −1.7, and r²SCAN −0.6 and −2.5. All were low for oxides with empty d shells, and TASK averaged −0.7 in oxides and fluorides. VASP gives the levels, and our own scripts find the band edges. Any check in GPAW calls Libxc through a wrapper of our own for LAK and HLE17, and makes some of its PAW files afresh."}, "values": {"band_gap_in_mTASK_in_eV": 8.24, "excess_of_the_least_direct_gap_over_the_band_gap_in_mTASK_in_eV": 0}, "structure": {"cell": {"a": 4.085}, "sites": [["Cs", "1a", 0, 0, 0], ["Cl", "1b", 0.5, 0.5, 0.5]], "relaxed_in": "r²SCAN+rVV10", "starting_structure": "a measured one from the Crystallography Open Database"}, "notes_on_the_results": {"notes": ["Band gap in mTASK, by VASP, on the structure that r²SCAN+rVV10 gave: 8.24 eV, direct, at Γ.", "Band gap in r²SCAN+rVV10 itself, by our DFT code in the ground state: 5.81 eV, direct, at Γ."]}, "run_times": {"this_calculation": ["VASP, mTASK ground state and band-edge search (2 atoms, 128 k-points): 26 s on 16 vCPUs (AMD EPYC)."]}}